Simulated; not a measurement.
{"formula": "Ba3Sr6Ca2", "space_group": "C2/m", "property": "magnetic ground state among collinear orders", "method": {"name": "r²SCAN", "program": "dft", "known_error": "On metals with no moment on V to Ni or in an f shell in our tests, it told rightly whether a magnet has a net moment or is an antiferromagnet in 4 of 7, gave moments to 7 of 18 that have no magnetic order, and made weak magnets' moments several times too large. Its competing phases and elements may have used any of our builds. Put on one zero, their energies agreed within 0.13 meV per atom in nine of ten, but about one magnetic run in fifty ended in another state."}, "notes": ["The moments are spins alone, and a site's is that within a sphere whose radius is about 0.4 of its atom's shortest bond.", "A label such as Ba1 counts that element's sites, in the structure's order."], "caution": "Some of these results are doubtful; see the notes after them.", "structure": {"cell": {"a": 21.4, "b": 4.087, "c": 14.283, "beta": 91.4}, "sites": [["Ba", "2a", 0, 0, 0], ["Ba", "4i", 0.3614, 0, 0.1801], ["Sr", "4i", 0.0397, 0, 0.2847], ["Sr", "4i", 0.3183, 0, 0.8875], ["Sr", "4i", 0.4054, 0, 0.4632], ["Ca", "4i", 0.2226, 0, 0.377]], "relaxed_in": "r²SCAN", "starting_structure": "a calculated one from the Alexandria database"}, "values": {"magnetic_order": "antiferromagnetic", "kind_of_order_is_decided_in_this_method": true, "net_moment_μB_per_formula_unit": 0.0}, "ground_state": {"method": "r²SCAN", "program": "dft", "energy_above_hull_meV_per_atom": 44}, "notes_on_the_results": {"notes": ["By their coarse meshes of k-points, the list's energies can be several meV off.", "Spins are parallel out to 14.17 Å, and opposed in half of the Ba1–Ba1 pairs at 14.28 Å and in none of the Ca–Sr3 pairs at 14.28 Å. Only some starts reach its moments, and DFT often gives such a metal moments that the real one lacks, so this one's may not be real.", "This is the lowest state found from nine collinear starts. The list's distances and energies, per magnetic atom, are from rougher runs with fewer k-points, on the structure relaxed from parallel spins. With the two compared states relaxed and with the full k-points, this state lies 42 meV per magnetic atom below parallel spins. The list leaves out further states, from +18.0 up. The atoms that count as magnetic here are 1/3 of the Ba, 1/6 of the Sr and half of the Ca.", "In its magnetic order, a distortion shifts atoms by up to 0.08 Å, which is averaged out in the structure that is given."]}}